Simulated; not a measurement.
{"series": "Wet etching by HF, with 6 further water molecules: SiF₃ bound to N", "what_changes": "the group that leaves", "about": "These values are gathered from the members' own records, and the series may have further members that aren't given here. A pair of members is compared in the methods that have both. The methods disagree on it if two put it in opposite orders, each by more than any stated margin, and it's otherwise too close to tell if one is within that margin. Signs are counted likewise. A percentage is null where the mean size is within the margin. Agreement between methods doesn't show that they're right.", "quantities": [{"quantity": "the free-energy barrier at 25 °C, in kJ/mol, as the largest rise from the separate reactants, their complex or an intermediate", "methods_and_checks": ["Each cluster is a free molecule, whose name gives the bond that breaks after a dash, or as atoms 1 and 2 of its SMILES, and one step's rate isn't a film's etch rate. The functionals' values are def2-TZVPD single points by PySCF 2.15.1, in SMD water unless another continuum is named, on B3LYP-D4's structures, which a learned potential proposed, and with B3LYP-D4's vibrations. Any CCSD(T) is Psi4 1.11's DLPNO, with MP2's correction to the basis limit and ωB97M-V's solvation. The separate reactants are the cluster alone, and the etchant with its waters, each at 1 mol/L but for water, which is pure. Every method's barrier is along the path whose top is the lowest found by ωB97M-V, though it may start from a minimum beside that path, and every method's highest free energy is on that same path, which needn't be the lowest by the other methods. These calculations missed their check against measurements. ωB97M-V's barriers are 13 kJ/mol (17%) off on average for molecules in water, and order 49 of 53 clearly different pairs rightly, but its differences are about as far off as the measured ones are large. Against films' etch rates it's 27 kJ/mol (30%) off for Si, Ge and their compounds, and 44 (54%) too low for metals' oxides. It orders only 24 of 35 clear pairs of films rightly, and wrongly makes nitride faster than silica in dilute HF, and Ge slower than Si in H₂O₂."], "members": [{"member": "SiF₃–NHSiH₃", "note": "Associative.", "ωB97M-V": 38.4, "PBE0-D3(BJ)": 37.0, "r²SCAN-D4": 32.7, "LC-ωPBE-D3(BJ)": 41.6, "ωB97M-V in C-PCM": 48.9}, {"member": "SiF₃–N(SiH₃)₂", "note": "Associative.", "ωB97M-V": 31.5, "PBE0-D3(BJ)": 36.0, "r²SCAN-D4": 32.4, "LC-ωPBE-D3(BJ)": 33.8, "ωB97M-V in C-PCM": 36.0}], "agreement": {"margin": 4.0, "all methods": {"on_each_member's_sign": {"agree": 2, "disagree": 0}, "on_each_pair's_order": {"agree": 0, "disagree": 0, "too_close_to_tell": 1}}, "PBE0-D3(BJ) against ωB97M-V": {"on_each_member's_sign": {"agree": 2, "disagree": 0}, "on_each_pair's_order": {"agree": 0, "disagree": 0, "too_close_to_tell": 1}, "mean_difference": 1.55, "mean_absolute_difference_as_percent_of_the_mean_size": 8.4, "mean_absolute_difference_in_changes_between_members_as_percent_of_their_mean_size": 85.5}, "r²SCAN-D4 against ωB97M-V": {"on_each_member's_sign": {"agree": 2, "disagree": 0}, "on_each_pair's_order": {"agree": 0, "disagree": 0, "too_close_to_tell": 1}, "mean_difference": -2.4, "mean_absolute_difference_as_percent_of_the_mean_size": 9.4, "mean_absolute_difference_in_changes_between_members_as_percent_of_their_mean_size": 95.7}, "LC-ωPBE-D3(BJ) against ωB97M-V": {"on_each_member's_sign": {"agree": 2, "disagree": 0}, "on_each_pair's_order": {"agree": 1, "disagree": 0}, "mean_difference": 2.75, "mean_absolute_difference_as_percent_of_the_mean_size": 7.9, "mean_absolute_difference_in_changes_between_members_as_percent_of_their_mean_size": 13.0}, "ωB97M-V in C-PCM against ωB97M-V": {"on_each_member's_sign": {"agree": 2, "disagree": 0}, "on_each_pair's_order": {"agree": 1, "disagree": 0}, "mean_difference": 7.5, "mean_absolute_difference_as_percent_of_the_mean_size": 21.5, "mean_absolute_difference_in_changes_between_members_as_percent_of_their_mean_size": 87.0}}}, {"quantity": "the path's highest free energy above the separate reactants at 25 °C, in kJ/mol", "methods_and_checks": ["Each cluster is a free molecule, whose name gives the bond that breaks after a dash, or as atoms 1 and 2 of its SMILES, and one step's rate isn't a film's etch rate. The functionals' values are def2-TZVPD single points by PySCF 2.15.1, in SMD water unless another continuum is named, on B3LYP-D4's structures, which a learned potential proposed, and with B3LYP-D4's vibrations. Any CCSD(T) is Psi4 1.11's DLPNO, with MP2's correction to the basis limit and ωB97M-V's solvation. The separate reactants are the cluster alone, and the etchant with its waters, each at 1 mol/L but for water, which is pure. Every method's barrier is along the path whose top is the lowest found by ωB97M-V, though it may start from a minimum beside that path, and every method's highest free energy is on that same path, which needn't be the lowest by the other methods. These calculations missed their check against measurements. ωB97M-V's barriers are 13 kJ/mol (17%) off on average for molecules in water, and order 49 of 53 clearly different pairs rightly, but its differences are about as far off as the measured ones are large. Against films' etch rates it's 27 kJ/mol (30%) off for Si, Ge and their compounds, and 44 (54%) too low for metals' oxides. It orders only 24 of 35 clear pairs of films rightly, and wrongly makes nitride faster than silica in dilute HF, and Ge slower than Si in H₂O₂."], "members": [{"member": "SiF₃–NHSiH₃", "ωB97M-V": 36.3, "PBE0-D3(BJ)": 37.0, "r²SCAN-D4": 29.9, "LC-ωPBE-D3(BJ)": 38.9, "ωB97M-V in C-PCM": 48.9}, {"member": "SiF₃–N(SiH₃)₂", "ωB97M-V": 28.7, "PBE0-D3(BJ)": 33.4, "r²SCAN-D4": 26.1, "LC-ωPBE-D3(BJ)": 32.6, "ωB97M-V in C-PCM": 36.0}], "agreement": {"margin": 4.0, "all methods": {"on_each_member's_sign": {"agree": 2, "disagree": 0}, "on_each_pair's_order": {"agree": 0, "disagree": 0, "too_close_to_tell": 1}}, "PBE0-D3(BJ) against ωB97M-V": {"on_each_member's_sign": {"agree": 2, "disagree": 0}, "on_each_pair's_order": {"agree": 0, "disagree": 0, "too_close_to_tell": 1}, "mean_difference": 2.7, "mean_absolute_difference_as_percent_of_the_mean_size": 8.3, "mean_absolute_difference_in_changes_between_members_as_percent_of_their_mean_size": 52.6}, "r²SCAN-D4 against ωB97M-V": {"on_each_member's_sign": {"agree": 2, "disagree": 0}, "on_each_pair's_order": {"agree": 0, "disagree": 0, "too_close_to_tell": 1}, "mean_difference": -4.5, "mean_absolute_difference_as_percent_of_the_mean_size": 13.8, "mean_absolute_difference_in_changes_between_members_as_percent_of_their_mean_size": 50.0}, "LC-ωPBE-D3(BJ) against ωB97M-V": {"on_each_member's_sign": {"agree": 2, "disagree": 0}, "on_each_pair's_order": {"agree": 1, "disagree": 0}, "mean_difference": 3.25, "mean_absolute_difference_as_percent_of_the_mean_size": 10.0, "mean_absolute_difference_in_changes_between_members_as_percent_of_their_mean_size": 17.1}, "ωB97M-V in C-PCM against ωB97M-V": {"on_each_member's_sign": {"agree": 2, "disagree": 0}, "on_each_pair's_order": {"agree": 1, "disagree": 0}, "mean_difference": 9.95, "mean_absolute_difference_as_percent_of_the_mean_size": 30.6, "mean_absolute_difference_in_changes_between_members_as_percent_of_their_mean_size": 69.7}}}, {"quantity": "the free energy of the whole reaction with the neutral reagent, between separate molecules with no explicit water at 25 °C, in kJ/mol", "methods_and_checks": ["Each cluster is a free molecule, whose name gives the bond that breaks after a dash, or as atoms 1 and 2 of its SMILES, and one step's rate isn't a film's etch rate. The functionals' values are def2-TZVPD single points by PySCF 2.15.1, in SMD water unless another continuum is named, on B3LYP-D4's structures, which a learned potential proposed, and with B3LYP-D4's vibrations. Any CCSD(T) is Psi4 1.11's DLPNO, with MP2's correction to the basis limit and ωB97M-V's solvation. The separate reactants are the cluster alone, and the etchant with its waters, each at 1 mol/L but for water, which is pure.", "Against eight measured equilibria, ωB97M-V's net reactions are 28 kJ/mol (109%) too favourable for the four in which HF replaces a borate's OH, and 6 (47%) off on average for the rest.", "Against the NBS tables (Wagman et al., J. Phys. Chem. Ref. Data 11, Suppl. 2, 1982), ωB97M-V in SMD hydrates a lone HF 14 kJ/mol (43%) too weakly, and a water 4 kJ/mol (16%) too strongly, which by itself makes the side with HF too high."], "members": [{"member": "SiF₃–NHSiH₃", "ωB97M-V": -42.2, "PBE0-D3(BJ)": -39.2, "r²SCAN-D4": -49.1, "LC-ωPBE-D3(BJ)": -36.0, "CCSD(T)": -45.0, "ωB97M-V in C-PCM": -45.2}, {"member": "SiF₃–N(SiH₃)₂", "ωB97M-V": -50.0, "PBE0-D3(BJ)": -47.3, "r²SCAN-D4": -57.0, "LC-ωPBE-D3(BJ)": -43.2, "CCSD(T)": -53.4, "ωB97M-V in C-PCM": -51.4}], "agreement": {"margin": 4.0, "all methods": {"on_each_member's_sign": {"agree": 2, "disagree": 0}, "on_each_pair's_order": {"agree": 1, "disagree": 0}}, "PBE0-D3(BJ) against ωB97M-V": {"on_each_member's_sign": {"agree": 2, "disagree": 0}, "on_each_pair's_order": {"agree": 1, "disagree": 0}, "mean_difference": 2.85, "mean_absolute_difference_as_percent_of_the_mean_size": 6.2, "mean_absolute_difference_in_changes_between_members_as_percent_of_their_mean_size": 3.8}, "r²SCAN-D4 against ωB97M-V": {"on_each_member's_sign": {"agree": 2, "disagree": 0}, "on_each_pair's_order": {"agree": 1, "disagree": 0}, "mean_difference": -6.95, "mean_absolute_difference_as_percent_of_the_mean_size": 15.1, "mean_absolute_difference_in_changes_between_members_as_percent_of_their_mean_size": 1.3}, "LC-ωPBE-D3(BJ) against ωB97M-V": {"on_each_member's_sign": {"agree": 2, "disagree": 0}, "on_each_pair's_order": {"agree": 1, "disagree": 0}, "mean_difference": 6.5, "mean_absolute_difference_as_percent_of_the_mean_size": 14.1, "mean_absolute_difference_in_changes_between_members_as_percent_of_their_mean_size": 7.7}, "CCSD(T) against ωB97M-V": {"on_each_member's_sign": {"agree": 2, "disagree": 0}, "on_each_pair's_order": {"agree": 1, "disagree": 0}, "mean_difference": -3.1, "mean_absolute_difference_as_percent_of_the_mean_size": 6.7, "mean_absolute_difference_in_changes_between_members_as_percent_of_their_mean_size": 7.7}, "ωB97M-V in C-PCM against ωB97M-V": {"on_each_member's_sign": {"agree": 2, "disagree": 0}, "on_each_pair's_order": {"agree": 1, "disagree": 0}, "mean_difference": -2.2, "mean_absolute_difference_as_percent_of_the_mean_size": 4.8, "mean_absolute_difference_in_changes_between_members_as_percent_of_their_mean_size": 20.5}}}]}